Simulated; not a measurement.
{"title": "CH₂F₂ breaking its C–F bond, on bare monoclinic HfO₂(-111)", "sort": "an etchant's dissociation", "process": "chemical etching, by neutral molecules or atoms in a vacuum, with no ions, light or solvent", "equation": "the surface + CH₂F₂(g) → CH₂F (on 1 Hf and 1 O) + F (on 1 Hf)", "notation": "A star marks an atom that is bound to the rest of the solid, a dot a dangling bond, and (g) one molecule or atom in the gas.", "surface": "bare monoclinic HfO₂(-111).", "molecules": ["CH₂F₂, difluoromethane"], "series": [{"series": "A molecule breaks one of its bonds on a bare surface (the surface: bare monoclinic HfO₂(-111))", "what_changes": "the etchant", "here": "CH₂F₂"}, {"series": "A molecule breaks one of its bonds on a bare surface (the etchant: CH₂F₂)", "what_changes": "the surface and its site", "here": "bare monoclinic HfO₂(-111)"}], "method": {"slab": "The slab was cut from the bulk crystal, with 3 trilayers, of which the lowest is held. Its back is bare and relaxed. For this record DFT relaxed all but the 36 held atoms of the slab's 108 (Hf₃₆O₇₂), in a periodic cell of 11.87 by 12.09 Å at 114° (1.31 nm²) that is 25 Å high.", "dft": "Plane-wave PAW DFT, with a cutoff of 570 eV (around which the plane waves fade out), the Γ point alone, Gaussian smearing of 0.01 eV and a dipole correction. Each gas is one molecule in a box, at the same cutoff. Structures were converged on r²SCAN+rVV10's own forces, to 0.03 eV/Å unless a doubt says otherwise, by our optimiser, in which a learned potential only chooses the next point. Each energy is then a single point with a search for lower electronic states, magnetic ones included. The values in HSE06-D3(BJ), rev-vdW-DF2, RPBE and ωB97M-V are such single points on r²SCAN+rVV10's structures, and not those methods' own minima or saddles. RPBE has no dispersion term, so can put a state that dispersion binds, as it does a large adsorbed molecule, far too high.", "search": "Paths were searched with the potential PET-MAD (PET-MAD-S 1.6, learned from r²SCAN without spin), with D3(BJ) added. From 15 choices of reacting atoms it relaxed 112 poses with the bonds half made, tried to climb from 16 of them to saddles, and drove the bonds from 10 other starts, and found 19 paths, repeats included. 3 of the lowest paths were then tried in DFT. The record gives one that runs downhill from the gas if there is one, and otherwise the lowest, preferring those without side reactions. Each saddle has a negative curvature in DFT, and was followed down on both sides. A lower path, or another reaction altogether, may exist. Any barrier between the gas and the path's start wasn't searched for in DFT. Beside those counts, a second search from 40 new starts, with another learned potential, offered DFT no further path. The lowest product was sought from poses of the whole gas, and then by 658 relaxations in another learned potential, with the fragments set down at random sites or as in like cases' products. DFT relaxed 4 of the forms that those searches gave. The times that are listed leave out those searches' runs on the potentials.", "zero_point_terms": "They are harmonic, from the vibrations of 15 atoms at and around the reacting bonds, with all the others held.", "warnings": "The optimiser's points go through the program's interface for dynamics, which can warn of a trajectory's energy whenever the search jumps to an unrelated structure. A real change of electronic state at a given structure shows against its single point, and is then listed as a doubt."}, "known_errors": ["This sort of step hasn't been checked against measurements. Where 17 saddles from the same search were set against experiments, mostly for small molecules on silicon and metals, r²SCAN+rVV10's energy from the gas was off by 0.38 eV on average (70% of their mean size), and too low in 16.", "In a random 44 steps with a whole barrier, a harder search from another seed moved that by a mean 0.04 eV (3%), and lowered no highest saddle by over 0.05 eV, but in two it found only a barrier 0.3 or 0.5 eV (5 or 48%) higher. Of eight with a partial or stray path, it lowered one by 1.05 eV (75% of those barriers' mean). Of 11 with no barrier, it gave a saddle in one. ", "Energies are electronic ones, extrapolated to no smearing, with no zero-point, thermal or entropy terms and no spin–orbit coupling. They hold for this slab and coverage, and the slab's size wasn't varied for this case.", "The usual search tries only some starts, at nearby pairs of sites, so for a dissociation it can miss a much easier route, such as an attack from another side or by a farther atom."], "reacting_bonds": {"mechanism_searched": "One C–F bond parts. The halves were drawn towards open atoms of the surface, but are free to end anywhere, or to part further.", "site_and_mechanism": "with F drawn to Hf and C to O", "bonds_to_break": ["F112–C109"], "pairs_that_the_search_drew_together": ["Hf91–F112", "O108–C109"]}, "outcome": "One saddle was found on the path. The lowest product found with no other bond of the gas parted is another form of CH₂F (on 1 Hf and 1 O) + F (on 1 Hf).", "values": [{"quantity": "barrier", "definition": "The energy of the saddle less that of the path's start.", "eV": {"r²SCAN+rVV10": 1.29, "HSE06-D3(BJ)": 1.39, "rev-vdW-DF2": 1.17, "RPBE": 1.14, "ωB97M-V": 1.45}, "agreement": "The slab's 4 methods with dispersion span 0.28 eV, or 22% of r²SCAN+rVV10's value.", "zero_point_term_to_add_eV": {"r²SCAN+rVV10": -0.06}}, {"quantity": "saddle's energy from the gas", "definition": "The energy of the saddle less that of the reactants apart. It's negative where the saddle lies below the gas's level.", "eV": {"r²SCAN+rVV10": 0.42, "HSE06-D3(BJ)": 0.7, "rev-vdW-DF2": 0.52, "RPBE": 1.22, "ωB97M-V": 0.56}, "agreement": "The slab's 4 methods with dispersion agree on the sign, and span 0.28 eV, or 67% of r²SCAN+rVV10's value. RPBE, without dispersion, has the same sign as r²SCAN+rVV10.", "zero_point_term_to_add_eV": {"r²SCAN+rVV10": 0.0}}, {"quantity": "reverse barrier", "definition": "The energy of the saddle less that of the path's end.", "eV": {"r²SCAN+rVV10": 2.71, "HSE06-D3(BJ)": 2.81, "rev-vdW-DF2": 2.52, "RPBE": 2.44, "ωB97M-V": 2.88}, "agreement": "The slab's 4 methods with dispersion span 0.36 eV, or 13% of r²SCAN+rVV10's value.", "zero_point_term_to_add_eV": {"r²SCAN+rVV10": -0.03}}, {"quantity": "largest rise", "definition": "Each method's own largest rise from one state to a later one, between the reactants and the products, among the states that it calculated. In r²SCAN+rVV10 it's from the path's start to the saddle.", "eV": {"r²SCAN+rVV10": 1.29, "HSE06-D3(BJ)": 1.39, "rev-vdW-DF2": 1.17, "RPBE": 1.22, "ωB97M-V": 1.45}, "agreement": "The slab's 4 methods with dispersion span 0.28 eV, or 22% of r²SCAN+rVV10's value.", "zero_point_term_to_add_eV": {"r²SCAN+rVV10": -0.06}}, {"quantity": "adsorption energy", "definition": "The energy of the path's start less that of the reactants apart. It's negative where the gas binds, before it reacts. Only places near the reacting sites were searched.", "eV": {"r²SCAN+rVV10": -0.88, "HSE06-D3(BJ)": -0.69, "rev-vdW-DF2": -0.65, "RPBE": 0.08, "ωB97M-V": -0.88}, "agreement": "The slab's 4 methods with dispersion agree on the sign, and span 0.23 eV, or 26% of r²SCAN+rVV10's value. RPBE, without dispersion, has the opposite sign to r²SCAN+rVV10.", "zero_point_term_to_add_eV": {"r²SCAN+rVV10": 0.05}}, {"quantity": "reaction energy", "definition": "The energy of the path's end less that of the reactants apart. It's negative where the step releases energy. The product is the minimum in which this path ends, and may not be the lowest.", "eV": {"r²SCAN+rVV10": -2.3, "HSE06-D3(BJ)": -2.11, "rev-vdW-DF2": -2.0, "RPBE": -1.22, "ωB97M-V": -2.31}, "agreement": "The slab's 4 methods with dispersion agree on the sign, and span 0.31 eV, or 13% of r²SCAN+rVV10's value. RPBE, without dispersion, has the same sign as r²SCAN+rVV10.", "zero_point_term_to_add_eV": {"r²SCAN+rVV10": 0.02}}, {"quantity": "reaction energy to the lowest product found", "definition": "The energy of the same bond's splitting, to the lowest product of a separate search over sites and conformers, which a learned potential proposed and DFT relaxed. No path to that product was calculated. This case's series take this value. In it C109 is bonded to H111, H110, O107 and F113; F112 is bonded to Hf97.", "eV": {"r²SCAN+rVV10": -2.6, "HSE06-D3(BJ)": -2.36, "rev-vdW-DF2": -2.25, "RPBE": -1.31, "ωB97M-V": -2.56}, "agreement": "The slab's 4 methods with dispersion agree on the sign, and span 0.35 eV, or 13% of r²SCAN+rVV10's value. RPBE, without dispersion, has the same sign as r²SCAN+rVV10."}], "rate_constants": {"about": "log₁₀ of rates in s⁻¹ over one saddle at one site, by harmonic transition-state theory. Each takes its method's energies, and r²SCAN+rVV10's quantum vibrations of the atoms that the zero-point terms cover, with those under 50 cm⁻¹ raised to that. The spread is that of the methods with dispersion. It isn't the whole error, since tunnelling, other paths, anharmonic motion and the other atoms' entropy are left out. None is given where a barrier is too low for the theory, or from a molecule that the method binds by under 3kT. They haven't been checked against measurements, and aren't rates of growth or etching.", "tables": [{"of": "From the gas over the saddle. It's for a free site and an ideal gas at 1 Torr, and holds while adsorbed molecules mostly desorb again. None is given where they would mostly fill the site.", "rates": [{"celsius": 25, "log10_per_second": {"r²SCAN+rVV10": null, "HSE06-D3(BJ)": -11.2, "rev-vdW-DF2": -8.2, "RPBE": -19.9, "ωB97M-V": null}}, {"celsius": 250, "log10_per_second": {"r²SCAN+rVV10": -3.1, "HSE06-D3(BJ)": -5.9, "rev-vdW-DF2": -4.1, "RPBE": -10.8, "ωB97M-V": -4.6}, "spread_in_decades": 2.8}, {"celsius": 600, "log10_per_second": {"r²SCAN+rVV10": -1.1, "HSE06-D3(BJ)": -2.8, "rev-vdW-DF2": -1.7, "RPBE": -5.8, "ωB97M-V": -2.0}, "spread_in_decades": 1.7}]}, {"of": "From the path's start over the saddle. The molecule can desorb instead, so this doesn't rank gases by how readily they react.", "rates": [{"celsius": 25, "log10_per_second": {"r²SCAN+rVV10": -8.4, "HSE06-D3(BJ)": -10.1, "rev-vdW-DF2": -6.3, "RPBE": null, "ωB97M-V": -11.0}, "spread_in_decades": 4.7}, {"celsius": 250, "log10_per_second": {"r²SCAN+rVV10": 0.8, "HSE06-D3(BJ)": -0.2, "rev-vdW-DF2": 1.9, "RPBE": null, "ωB97M-V": -0.7}, "spread_in_decades": 2.6}, {"celsius": 600, "log10_per_second": {"r²SCAN+rVV10": 5.7, "HSE06-D3(BJ)": 5.1, "rev-vdW-DF2": 6.4, "RPBE": null, "ωB97M-V": 4.8}, "spread_in_decades": 1.6}]}, {"of": "Backwards from the path's end over the saddle.", "rates": [{"celsius": 25, "log10_per_second": {"r²SCAN+rVV10": -32.8, "HSE06-D3(BJ)": -34.4, "rev-vdW-DF2": -29.5, "RPBE": -28.1, "ωB97M-V": -35.5}, "spread_in_decades": 6.0}, {"celsius": 250, "log10_per_second": {"r²SCAN+rVV10": -13.1, "HSE06-D3(BJ)": -14.1, "rev-vdW-DF2": -11.2, "RPBE": -10.5, "ωB97M-V": -14.7}, "spread_in_decades": 3.5}, {"celsius": 600, "log10_per_second": {"r²SCAN+rVV10": -2.6, "HSE06-D3(BJ)": -3.2, "rev-vdW-DF2": -1.5, "RPBE": -1.1, "ωB97M-V": -3.6}, "spread_in_decades": 2.1}]}]}, "states": {"about": "All of these are r²SCAN+rVV10's, unless a key names another method. An atom's number is its place in the cell, and a bonded neighbour is any atom within about 1.3 times the sum of the covalent radii, which at a saddle can be a mere contact. Energies count from the surface before the step, with any arriving gas far away. An imaginary wavenumber is from DFT's curvature along a direction that the optimiser's model gave, so its size is a lower limit. Stiff vibrations are the harmonic ones above 1300 cm⁻¹, of the atoms around the reacting bonds alone. A slab's gap and edges are those of the whole thin slab at its k-points, surface states and underside included, so they aren't the material's own. Where a molecule has no bound empty level, its LUMO is a state of its box. The dipole is the whole cell's, and is positive where its positive end is on top.", "in_order": [{"state": "the surface before the step", "is": "a minimum", "bonded_neighbours_Å": {"Hf91": "O70 2.00, O103 2.07, O87 2.10, O94 2.15, O101 2.23, O79 2.23", "O108": "Hf84 1.97, Hf98 1.97"}, "bader_charges_e": {"Hf91": 2.69, "O108": -1.25}, "gap_eV": {"r²SCAN+rVV10": 4.56, "HSE06-D3(BJ)": 5.67}, "band_edges_from_the_vacuum_eV": {"r²SCAN+rVV10": {"highest_filled": -6.86, "lowest_empty": -2.3}, "HSE06-D3(BJ)": {"highest_filled": -7.54, "lowest_empty": -1.87}}, "dipole_e_Å": 0.0}, {"state": "the arriving gas", "is": "a molecule of CH₂F₂", "lengths_Å": {"F112–C109": 1.36}, "stiff_vibrations_per_cm": [1451, 1527, 3032, 3103], "bonded_neighbours_Å": {"C109": "H111 1.09, H110 1.09, F112 1.36, F113 1.36", "F112": "C109 1.36"}, "bader_charges_e": {"C109": 1.25, "F112": -0.67}, "homo_lumo_gap_eV": {"r²SCAN+rVV10": 8.46, "HSE06-D3(BJ)": 9.2}}, {"state": "the path's start", "is": "a minimum", "energy_eV": -0.88, "lengths_Å": {"F112–C109": 1.39, "Hf91–F112": 2.47, "O108–C109": 3.13}, "stiff_vibrations_per_cm": [1467, 1521, 3025, 3160], "bonded_neighbours_Å": {"Hf91": "O70 2.02, O103 2.08, O87 2.09, O94 2.15, O79 2.22, O101 2.25, F112 2.47", "O108": "Hf98 1.99, Hf84 1.99", "C109": "H110 1.09, H111 1.09, F112 1.39, F113 1.39", "F112": "C109 1.39, Hf91 2.47"}, "bader_charges_e": {"Hf91": 2.71, "O108": -1.28, "C109": 1.09, "F112": -0.69, "sum over the atoms from the gas": -0.02}, "gap_eV": {"r²SCAN+rVV10": 4.55, "HSE06-D3(BJ)": 5.68}, "dipole_e_Å": 0.41, "other_bonds_since_the_reactants": "Hf89–F113 formed"}, {"state": "the saddle", "is": "a saddle", "energy_eV": 0.42, "lengths_Å": {"F112–C109": 1.98, "Hf91–F112": 2.08, "O108–C109": 2.23}, "imaginary_wavenumber_per_cm": 323, "stiff_vibrations_per_cm": [1476, 3177, 3402], "bonded_neighbours_Å": {"Hf91": "O103 2.07, O94 2.12, O70 2.15, O87 2.15, O79 2.23, O101 2.39, F112 2.08", "O108": "Hf98 2.04, Hf84 2.05", "C109": "H111 1.07, H110 1.07, F113 1.29", "F112": "Hf91 2.08"}, "bader_charges_e": {"Hf91": 2.75, "O108": -1.23, "C109": 0.89, "F112": -0.69, "sum over the atoms from the gas": -0.08}, "gap_eV": {"r²SCAN+rVV10": 3.84, "HSE06-D3(BJ)": 4.95}, "dipole_e_Å": 0.1}, {"state": "the path's end", "is": "a minimum", "energy_eV": -2.3, "lengths_Å": {"F112–C109": 4.43, "Hf91–F112": 1.92, "O108–C109": 1.33}, "stiff_vibrations_per_cm": [1394, 1531, 3039, 3119], "bonded_neighbours_Å": {"Hf91": "F112 1.92, O103 2.10, O94 2.13, O87 2.16, O70 2.27, O79 2.28, O101 2.40", "O108": "C109 1.33, Hf98 2.25, Hf84 2.25", "C109": "H111 1.09, H110 1.09, O108 1.33, F113 1.52", "F112": "Hf91 1.92"}, "bader_charges_e": {"Hf91": 2.77, "O108": -1.31, "C109": 1.1, "F112": -0.72, "sum over the atoms from the gas": -0.17}, "gap_eV": {"r²SCAN+rVV10": 4.56, "HSE06-D3(BJ)": 5.64}, "dipole_e_Å": 0.02, "other_bonds_since_the_reactants": "Hf90–F113 formed"}]}, "structures": {"about": "Positions in Å of the reacting groups and the atoms that hold them, with the vacuum along +z. The minima and saddles are r²SCAN+rVV10's. The slab is periodic in its plane, so two bonded atoms may be printed a cell apart.", "the path's start": "O70 4.50 2.88 11.64; O79 2.43 3.68 12.85; Hf84 7.69 5.46 13.29; O87 6.46 3.81 13.52; Hf89 7.60 2.01 13.36; Hf90 1.34 -1.68 13.33; Hf91 4.45 3.22 13.63; O94 5.68 1.46 13.74; Hf98 5.08 7.15 13.86; O101 3.86 5.30 14.23; O103 3.26 1.66 14.33; O108 6.59 6.24 14.76; C109 6.45 3.56 16.39; H110 6.50 3.45 17.47; H111 6.63 4.56 15.99; F112 5.20 3.15 15.99; F113 7.37 2.67 15.85", "the saddle": "O70 4.52 2.89 11.68; O79 2.46 3.69 12.92; Hf84 7.69 5.45 13.30; O87 6.49 3.80 13.66; Hf89 7.59 2.01 13.31; Hf90 1.34 -1.68 13.32; Hf91 4.44 3.16 13.80; O94 5.68 1.44 13.76; Hf98 5.04 7.20 13.82; O101 3.84 5.43 14.28; O103 3.23 1.57 14.31; O108 6.59 6.30 14.80; C109 5.84 4.82 16.28; H110 4.95 5.27 15.89; H111 6.61 4.29 15.76; F112 4.77 3.21 15.86; F113 6.05 4.98 17.54", "the path's end": "O70 4.52 2.90 11.67; O79 2.46 3.69 12.95; Hf84 7.77 5.36 13.18; O87 6.53 3.83 13.67; Hf89 7.58 2.02 13.32; Hf90 1.31 -1.73 13.40; Hf91 4.47 3.21 13.91; O94 5.70 1.47 13.79; Hf98 4.91 7.20 13.74; O101 3.83 5.49 14.28; O103 3.23 1.56 14.31; O108 6.69 6.41 14.86; C109 7.26 7.00 15.91; H110 6.55 7.44 16.62; H111 8.04 6.40 16.38; F112 4.75 3.36 15.81; F113 8.06 8.22 15.48"}, "run_times": ["search for the step's paths with the learned potential PET-MAD and D3(BJ) (113 atoms): 1,332 s on 16 vCPUs (AMD EPYC).", "starts for a second search with the learned potential PET-MAD and D3(BJ) (113 atoms): 480 s on 8 vCPUs (AMD EPYC).", "searches for saddles and their ends with a learned potential, and not DFT (113 atoms): 34 s on one shared H100.", "r²SCAN+rVV10 relaxation, with the learned potential PET-MAD choosing the steps, 8 runs (108 to 113 atoms): 39 to 207 s each on 16 vCPUs (AMD EPYC, AMD EPYC 9755, Intel Xeon 6975P-C).", "r²SCAN+rVV10 single point, with a search for lower electronic states, 11 runs (108 to 113 atoms): 88 to 263 s each on 16 vCPUs (AMD EPYC, AMD EPYC 9755, Intel Xeon, Intel Xeon 6975P-C).", "r²SCAN+rVV10 relaxation of a molecule in the DFT code, with the learned potential PET-MAD choosing the steps (5 atoms): 29 s on 8 vCPUs (AMD EPYC).", "r²SCAN+rVV10 single point of a molecule in the DFT code, with a search for lower electronic states (5 atoms): 26 s on 8 vCPUs (AMD EPYC).", "r²SCAN+rVV10 search for saddles and their ends in the DFT code, with the learned potential PET-MAD choosing the steps (113 atoms): 1,173 s on 16 vCPUs (AMD EPYC).", "rev-vdW-DF2 single point, with a search for lower electronic states, 2 runs (108 to 113 atoms): 75 to 97 s each on 16 vCPUs (AMD EPYC, Intel Xeon 6975P-C).", "RPBE single point, with a search for lower electronic states, 2 runs (108 to 113 atoms): 67 to 105 s each on 16 vCPUs (AMD EPYC 9755, Intel Xeon).", "HSE06-D3(BJ) single point, with a search for lower electronic states, 2 runs (108 to 113 atoms): 22 to 23 s each on one H100.", "ωB97M-V single point, with a search for lower electronic states (113 atoms): 55 s on one H100.", "rev-vdW-DF2 single point of a molecule in the DFT code, with a search for lower electronic states (5 atoms): 11 s on 8 vCPUs (AMD EPYC).", "RPBE single point of a molecule in the DFT code, with a search for lower electronic states (5 atoms): 7 s on 8 vCPUs (AMD EPYC).", "HSE06-D3(BJ) single point of a molecule in the DFT code, with a search for lower electronic states (5 atoms): 12 s on 8 vCPUs (AMD EPYC).", "ωB97M-V single point of a molecule in the DFT code, with a search for lower electronic states (5 atoms): 35 s on 8 vCPUs (AMD EPYC).", "ωB97M-V single point, with a search for lower electronic states (108 atoms): 41 s on one H200.", "rev-vdW-DF2 single points on 3 structures in the DFT code, with a search for lower electronic states (113 atoms): 345 s on 16 vCPUs (Intel Xeon).", "RPBE single points on 3 structures in the DFT code, with a search for lower electronic states (113 atoms): 229 s on 16 vCPUs (AMD EPYC).", "HSE06-D3(BJ) single points on 3 structures in the DFT code, with a search for lower electronic states (113 atoms): 73 s on one H100.", "ωB97M-V single points on 3 structures in the DFT code, with a search for lower electronic states (113 atoms): 166 s on one H200.", "r²SCAN+rVV10 force constants by finite differences in the DFT code, 4 runs (108 to 113 atoms): 482 to 1,721 s each on 16 vCPUs (AMD EPYC, Intel Xeon).", "r²SCAN+rVV10 force constants by finite differences in the DFT code (5 atoms): 101 s on 8 vCPUs (AMD EPYC)."]}